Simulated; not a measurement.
{"formula": "Ag3Au", "space_group": "Pmmm", "property": "plasma frequency and Fermi velocity", "method": {"name": "r²SCAN", "program": "The DFT code and BoltzTraP2 26.3.1", "known_error": "In our tests on 28 metals, its plasma frequencies missed the measured ones by 13% in the median and were mostly too high, most of all in the magnets Fe and FeSn, at 1.7 and 2.6 times the measured."}, "notes": ["BoltzTraP2 interpolated the bands from 780 irreducible k-points. The sums over the Fermi surface are at 300 K, without spin–orbit coupling. The plasma frequency is Drude's, unscreened. All electrons are taken to have one mean free path λ, which isn't calculated. Correlations that make electrons heavier are left out."], "values": {"plasma_frequency_eV": 8.36, "rms_fermi_velocity_1e5_m_per_s": 13.3, "resistivity_times_mean_free_path_1e-16_ohm_m2": 9.7, "lowest_plasma_frequency_eV": 8.08, "highest_plasma_frequency_eV": 8.84, "resistivity_times_mean_free_path_along_best_axis_1e-16_ohm_m2": 8.43, "resistivity_times_mean_free_path_along_worst_axis_1e-16_ohm_m2": 10.7}, "structure": {"cell": {"a": 2.886, "b": 4.145, "c": 5.791}, "sites": [["Ag", "1a", 0, 0, 0], ["Ag", "2t", 0.5, 0.5, 0.2487], ["Au", "1c", 0, 0, 0.5]], "relaxed_in": "r²SCAN", "starting_structure": "a calculated one from the Alexandria database"}, "ground_state": {"method": "r²SCAN", "program": "dft", "energy_above_hull_meV_per_atom": 9, "magnetic_order": "none"}, "notes_on_the_results": {"notes": ["The plasma frequency is 8.84 eV along a, 8.13 along c and 8.08 along b, with a root mean square of 8.36. On their own k-mesh, these sums have 0.26 states per eV and atom at the Fermi level.", "The resistivity times λ is 8.43 × 10⁻¹⁶ Ω m² along a, 10.3 along c and 10.7 along b, with a harmonic mean of 9.70.", "The remaining notes are on the crystal's structure and ground state.", "The crystal's relaxation began in space group P2/m with 4 atoms in the primitive cell, and ended within 0.03 Å of the higher symmetry of space group Pmmm.", "The crystal lies 9 meV per atom above another structure of this formula, one from the Materials Project in space group Pm-3m."]}, "run_times": {"this_property": ["r²SCAN single point with band energies, 2 runs (4 atoms, 600 k-points): 14 s (bands at 296 k-points) and 15 s (bands at 320 k-points) on 4 vCPUs (Intel Xeon).", "r²SCAN single point with band energies (4 atoms, 600 k-points, bands at 780 k-points): 9 s on 16 vCPUs (Intel Xeon).", "BoltzTraP2, band interpolation and Boltzmann transport, 2 runs (4 atoms, 4 bands): 8 s (780 irreducible k-points) and 10 s (296 irreducible k-points) on 4 vCPUs (Intel Xeon).", "Together these used 5.5 vCPU-minutes."]}}